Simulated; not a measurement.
{"formula": "KNaMg2Si4O10F2", "space_group": "C2/m", "property": "spin–orbit splittings at the band edges", "method": {"name": "r²SCAN with spin–orbit coupling", "program": "dft", "known_error": "In our tests on 11 semiconductors with no atom heavier than tellurium, r²SCAN's split-off energies were typically 5% under the measured ones (in Carrier and Wei, arXiv:cond-mat/0403409), while its gaps are usually too narrow, and its spin splittings have had only one test against measurement (Sakano et al., arXiv:1205.3005)."}, "notes": ["The bands, and so the gap, were made self-consistent with spin–orbit coupling, with no atom moved.", "The crystal has an inversion, which with time reversal keeps every level twofold, so no band's spins are split.", "The remaining notes are on the crystal's structure and ground state.", "The gap in r²SCAN is typically 20 to 30% too narrow, by our tests."], "structure": {"cell": {"a": 5.291, "b": 9.079, "c": 10.238, "beta": 101.25}, "sites": [["K", "2a", 0, 0, 0], ["Na", "2d", 0, 0.5, 0.5], ["Mg", "4h", 0, 0.1659, 0.5], ["Si", "8j", 0.0816, 0.33, 0.2259], ["O", "4i", 0.447, 0, 0.8307], ["O", "8j", 0.1407, 0.3187, 0.3833], ["O", "8j", 0.1909, 0.2473, 0.8403], ["F", "4i", 0.0945, 0, 0.3913]], "relaxed_in": "r²SCAN", "starting_structure": "a calculated one from the Materials Project"}, "values": {"r²SCAN_gap_without_the_coupling_eV": 6.14, "r²SCAN_gap_with_the_coupling_eV": 6.14, "valence_top_at": "Γ", "conduction_bottom_at": "Γ", "valence_spin_splitting_meV": 0, "valence_spin_splitting_coefficient_α_eV_Å": 0, "conduction_spin_splitting_meV": 0, "conduction_spin_splitting_coefficient_α_eV_Å": 0}, "ground_state": {"method": "r²SCAN", "program": "dft", "energy_above_hull_meV_per_atom": 0, "magnetic_order": "none"}, "notes_on_the_results": {"notes": ["Without the coupling, neither edge is a threefold level that lies clear of the other bands, so no split-off energy is given."]}, "run_times": {"this_property": ["r²SCAN+SOC single point with band energies (20 atoms, 45 k-points, with a search for the band edges over many further k-points): 24 s on 16 vCPUs (AMD EPYC)."]}}